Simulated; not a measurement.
{"formula": "CeAcTaN4", "space_group": "Cmcm", "property": "refractive index and optical absorption", "method": {"name": "r²SCAN by independent particles, moved to HSE06's gap, without excitons, local fields, phonons or spin–orbit coupling", "program": "dft", "known_error": "In our tests on 54 crystals with direct gaps over 1.2 eV, it missed the refractive index measured below the gap by 3% on average, while Abbe numbers were about a quarter too high, and absorption near the edge was often only half the measured."}, "notes": ["The onsets share the error of HSE06's gap. In our three tests on gaps that end in an empty f level, HSE06 without spin–orbit coupling lay 0 to 1.1 eV above the measured optical gap.", "Coordinates of k are in the reciprocal axes of the conventional cell.", "The remaining notes are on the crystal's structure and ground state.", "With spin–orbit coupling a gap in r²SCAN is usually too narrow, so it needn't be nearer the real one than the gap without."], "caution": "Some of these results are doubtful; see the notes after them.", "values": {"refractive_index_at_long_wavelengths": 3.23, "electronic_permittivity": 10.5, "refractive_index_at_589_nm": 3.69, "refractive_index_at_589_nm_by_polarisation": {"along a": 3.53, "along b": 4.09, "along c": 3.41}, "birefringence_at_long_wavelengths": 0.135, "birefringence_at_589_nm": 0.679, "abbe_number": null, "onset_of_direct_absorption_at_1_per_μm_eV": 1.28, "onset_above_band_gap_eV": 0.0, "onset_of_direct_absorption_at_10_per_μm_eV": 1.7, "direct_absorption_at_589_nm_per_μm": 26, "efficiency_of_an_ideal_solar_cell_0.5_μm_thick_by_direct_absorption_percent": 32.6}, "structure": {"cell": {"a": 5.717, "b": 12.938, "c": 5.777}, "sites": [["Ce", "4c", 0, 0.1024, 0.25], ["Ac", "4c", 0, 0.392, 0.25], ["Ta", "4c", 0, 0.7355, 0.25], ["N", "4c", 0, 0.5868, 0.25], ["N", "4c", 0, 0.9415, 0.25], ["N", "8d", 0.25, 0.25, 0]], "relaxed_in": "r²SCAN", "starting_structure": "a calculated one from the Alexandria database"}, "ground_state": {"method": "r²SCAN", "program": "dft", "energy_above_hull_meV_per_atom": 53, "magnetic_order": "none"}, "notes_on_the_results": {"notes": ["Every transition is moved up by 0.68 eV, which makes the least direct gap 1.28 eV, as in HSE06. That is also its band gap.", "The transition across r²SCAN's least direct gap, at the zone-boundary point k = (0, 1, 0), is weak: its Kane energy 2|p|²/m is 0.61 eV, as a mean over polarisations (1.8 along a, 0.00 along b and 0.00 along c). No transition at that point up to 3.0 eV higher has a mean Kane energy of 1 eV.", "Some polarisation reaches 1 per μm at 1.28 eV, and at 1.51 eV all of them do, a spread of 0.24 eV. By axis, it is first reached at 1.28 eV along a, 1.51 eV along b and 1.39 eV along c.", "Up to 8 eV, the mean ε₂, smoothed by 0.1 eV, has peaks of 9.3 at 2.3 eV and 7.7 at 5.2 eV.", "Light of 589 nm lies above the direct gap, so the index there is the real part of a complex one, which we haven't tested and which can change fast with the wavelength. The mean index doesn't rise from 656 nm to 486, where it is 3.80 and 2.93, so it has no Abbe number.", "Sunlight (AM1.5G) offers 36.5 mA/cm² above the band gap of 1.28 eV, of which a film 500 nm thick on a mirror, with no reflection at its front, absorbs 36.2. With only the radiative loss of a perfect absorber with that gap, a film's efficiency would be 32.6%. That is as uncertain as the absorption near the edge.", "The shift exceeds the gap that it corrects, so the strength of the absorption near the edge is uncertain. r²SCAN misplaces the f levels of Ce, so the transitions from or to them are unreliable.", "Spin–orbit coupling, which is left out, narrows the least direct gap by 0.11 eV, and may move the onsets by as much.", "The remaining notes are on the crystal's structure and ground state.", "At its size, the gap in r²SCAN is typically 20 to 40% too narrow, by our tests, and can be under half the real one."]}, "run_times": {"this_property": ["HSE06 single point with band energies (14 atoms, 90 k-points, bands at 8 k-points): 11 min on 32 vCPUs (Intel Xeon).", "r²SCAN single point with independent-particle optics, 2 runs (14 atoms, 144 k-points): 95 s (1 k-point for the optics, 77 empty bands) and 32 min (103 empty bands, k·p interpolation between the k-points) on 4 vCPUs (Intel Xeon).", "Together these used 7.9 vCPU-hours."]}}